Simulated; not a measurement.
{"formula": "CsK2MgF5", "space_group": "Immm", "property": "refractive index and optical absorption", "method": {"name": "r²SCAN by independent particles, moved to HSE06's gap, without excitons, local fields, phonons or spin–orbit coupling", "program": "dft", "known_error": "In our tests on 54 crystals with direct gaps over 1.2 eV, it missed the refractive index measured below the gap by 3% on average, while Abbe numbers were about a quarter too high, and absorption near the edge was often only half the measured."}, "notes": ["The onsets rest on HSE06's gap, which is too narrow in such halides, and leave out excitons, which lower a real edge and so take back part of that error. In our tests on five, that gap lay from 1.5 eV under the measured edge of absorption to 0.3 above it.", "The remaining notes are on the crystal's structure and ground state.", "The gap of a halide in r²SCAN is typically 25 to 35% too narrow, by our tests."], "structure": {"cell": {"a": 4.041, "b": 6.372, "c": 12.02}, "sites": [["Cs", "2a", 0, 0, 0], ["K", "4j", 0.5, 0, 0.2818], ["Mg", "2c", 0.5, 0.5, 0], ["F", "2d", 0.5, 0, 0.5], ["F", "8l", 0, 0.2166, 0.378]], "relaxed_in": "r²SCAN", "starting_structure": "a calculated one from the Alexandria database"}, "values": {"refractive_index_at_long_wavelengths": 1.44, "electronic_permittivity": 2.09, "refractive_index_at_589_nm": 1.45, "birefringence_at_long_wavelengths": 0.006, "birefringence_at_589_nm": 0.006, "abbe_number": 98, "onset_of_direct_absorption_at_1_per_μm_eV": 8.32, "onset_above_band_gap_eV": 0.11, "onset_of_direct_absorption_at_10_per_μm_eV": 9.21, "direct_absorption_at_589_nm_per_μm": 0, "efficiency_of_an_ideal_solar_cell_0.5_μm_thick_by_direct_absorption_percent": 0.0}, "ground_state": {"method": "r²SCAN", "program": "dft", "energy_above_hull_meV_per_atom": 5, "magnetic_order": "none"}, "notes_on_the_results": {"notes": ["Every transition is moved up by 1.27 eV, which makes the least direct gap 8.21 eV, as in HSE06. That is also its band gap.", "The transition across r²SCAN's least direct gap, at Γ, is allowed: its Kane energy 2|p|²/m is 1.23 eV, as a mean over polarisations (0.00 along a, 3.7 along b and 0.00 along c).", "Some polarisation reaches 1 per μm at 8.22 eV, and at 8.52 eV all of them do, a spread of 0.30 eV. By axis, it is first reached at 8.42 eV along a, 8.22 eV along b and 8.52 eV along c.", "Up to 15 eV, the mean ε₂, smoothed by 0.1 eV, has peaks of 2.0 at 11.6 eV and 2.7 at 14.2 eV."]}, "run_times": {"this_property": ["HSE06 single point with band energies (9 atoms, 45 k-points, bands at 8 k-points): 20 s on 16 vCPUs (Intel Xeon).", "r²SCAN single point with independent-particle optics (9 atoms, 120 k-points, 60-point k-mesh for the optics, 73 bands, k·p interpolation between the k-points): 37 s on 4 vCPUs (Intel Xeon).", "r²SCAN single point with independent-particle optics (9 atoms, 120 k-points, 1 k-point for the optics, 24 empty bands): 14 s on 4 vCPUs (Intel Xeon).", "Together these used 8.7 vCPU-minutes."]}}